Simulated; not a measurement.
{"formula": "CaPuO2Br", "space_group": "P2_1/m", "property": "relaxed structure and formation energy", "method": {"name": "r²SCAN", "program": "dft", "known_error": "On compounds of Pa to Cm in our tests, with or without rVV10, it missed over 50 measured formation enthalpies by 0.07 to 0.08 eV per atom and 147 volumes by 2.2% on average."}, "notes": ["A learned potential took the relaxation's first steps, and DFT finished it. No distortion of lower symmetry was looked for, except any that an order of spins or orbitals brings, so the crystal may be unstable against one.", "The values with spin–orbit coupling rest on a further run, with no atom moved and the spins started along c. All the others leave it out. With Pa to Cm we haven't tested the coupling's effect on the formation energy against measurement, and it can differ much between functionals and between programs.", "The hull is built from a list of measured and predicted phases of these elements, in the same method. Most of those were relaxed by a learned potential and then loosely by DFT, which in a few left the potential's cell as it was.", "In our tests the cohesive energies of Th to Cm missed by up to 1 eV per atom.", "The density takes Pu's mass number as 244.", "A label such as O1 counts that element's sites, in the structure's order.", "Our list of phases has no other structure of this formula, so none was compared.", "A partly filled 5f shell has several states in r²SCAN, and a calculation can end in one that is up to 0.1 eV per atom above the lowest, with another gap and another ranking of the magnetic orders.", "The moments on plutonium are the spins alone, without the orbital moment, which opposes the spin and is usually as large or larger. The real moments on plutonium, and their order, may be quite different, or they may vanish. With five 5f electrons plutonium's real moment is about 1 μB at most, and with six it is zero, so a larger spin here doesn't mean a larger real moment.", "Plutonium has no stable isotope, so this crystal is radioactive.", "Its gap is called direct or indirect in the zone of the magnetic cell, which is twice as large as the crystal's primitive cell and folds its bands. r²SCAN puts the filled 5f levels of plutonium too high and the empty ones too low, so the real gap may be much wider than r²SCAN's, as it was by 1.5 to 2 eV in our tests of three dioxides.", "With spin–orbit coupling a gap in r²SCAN is usually too narrow, so it needn't be nearer the real one than the gap without.", "r²SCAN can choose the wrong magnetic order, or give one to a crystal that really has none."], "caution": "Some of these results are doubtful; see the notes after them.", "structure": {"cell": {"a": 6.68, "b": 4.205, "c": 7.842, "beta": 104.42}, "sites": [["Ca", "2e", 0.1428, 0.25, 0.4065], ["Pu", "2e", 0.1705, 0.25, 0.908], ["O", "2e", 0.9674, 0.25, 0.1068], ["O", "2e", 0.9914, 0.25, 0.6366], ["Br", "2e", 0.5293, 0.25, 0.2612]], "relaxed_in": "r²SCAN", "before_relaxation": {"source": "a calculated one from the Open Quantum Materials Database", "space_group": "P2_1/m", "cell": {"a": 6.653, "b": 4.233, "c": 7.867, "beta": 104.55}, "sites": [["Ca", "2e", 0.1426, 0.25, 0.4076], ["Pu", "2e", 0.1727, 0.25, 0.9085], ["O", "2e", 0.9667, 0.25, 0.1064], ["O", "2e", 0.9877, 0.25, 0.6329], ["Br", "2e", 0.531, 0.25, 0.2626]]}}, "values": {"formation_energy_eV_per_atom": -3.028, "energy_above_hull_meV_per_atom": 27, "cohesive_energy_eV_per_atom": 5.5, "band_gap_eV": 0.67, "gap_is_direct": false, "least_direct_gap_eV": 0.69, "density_g_per_cm3": 6.16, "volume_Å3_per_atom": 21.34, "magnetic_order": "antiferromagnetic", "kind_of_order_is_decided_in_this_method": false, "net_moment_μB_per_formula_unit": 0.0, "formation_energy_with_spin_orbit_eV_per_atom": -3.009, "band_gap_with_spin_orbit_eV": 0.49, "dimensions_of_bonding": 3, "is_polar": false, "nearest_neighbours_Å": {"Pu–O": 2.17, "Ca–O": 2.28, "Ca–Br": 3.07}, "neighbours": {"Ca": "4 O (3 at 2.28 and 1 at 2.35 Å), 3 Br (1 at 3.07 and 2 at 3.63 Å), 2 Ca at 3.41 Å and 2 Pu at 3.51 Å [1 more Br at 3.97 Å]", "Pu": "4 O (1 at 2.17, 2 at 2.29 and 1 at 2.31 Å) and 3 Br (1 at 3.18 and 2 at 3.40 Å)", "O1": "3 Pu (2 at 2.29 and 1 at 2.31 Å) and 1 Ca at 2.35 Å", "O2": "1 Pu at 2.17 Å and 3 Ca at 2.28 Å", "Br": "3 Ca (1 at 3.07 and 2 at 3.63 Å) and 3 Pu (1 at 3.18 and 2 at 3.40 Å)"}, "shortest_distances_of_other_pairs_Å": {"Pu–Pu": 3.65}, "lowest_mixture_of_other_formulas": [{"formula": "Pu2O3", "space_group": "Ia-3", "share_of_atoms": 0.5, "formation_energy_eV_per_atom": -3.435, "structure_is_from": "the Materials Project"}, {"formula": "CaBr2", "space_group": "R-3m", "share_of_atoms": 0.3, "formation_energy_eV_per_atom": -2.313, "structure_is_from": "Alexandria"}, {"formula": "CaO", "space_group": "Fm-3m", "share_of_atoms": 0.2, "formation_energy_eV_per_atom": -3.219, "structure_is_from": "the Materials Project"}], "energy_above_that_mixture_meV_per_atom": 27}, "notes_on_the_results": {"notes": ["Through its 4 O and 3 Br, Ca shares a face with 1 Pu, edges with 6 Ca and 3 Pu, and corners with 6 Pu. Through its 4 O and 3 Br, Pu shares a face with 1 Ca, edges with 3 Ca and 6 Pu, and corners with 6 Ca.", "The formation energy is relative to fcc Ca, distorted δ-Pu (not its usual form, antiferromagnetic in r²SCAN, unlike the real metal), O₂ molecules and solid Br₂.", "The CaBr₂ in the mixture lies 8 meV per atom below a measured form, which is in space group Pnnm (COD 4031227).", "The magnetic order is undecided, since the lowest states are too close to rank with confidence.", "Spin–orbit coupling changes the gap by at most a third, and on average narrows the direct gaps by under a third of the least one, so the bands are taken not to be inverted by it."]}, "run_times": {"relaxation_and_ground_state": ["The learned potential PET-OMat, first guess at the structure, which DFT may not use (10 atoms): 14 s on 4 vCPUs (Intel Xeon).", "r²SCAN single point, 6 runs (10 atoms, spin-polarised): from 60 s (50 k-points) to 1.9 min (96 k-points, light settings) on 4 vCPUs (Intel Xeon), summing to 8.1 min.", "r²SCAN single point, 13 runs (spin-polarised): from 12 s (20 atoms, 48 k-points, light settings) to 3.4 min (40 atoms, 30 k-points, light settings) on 16 vCPUs, summing to 9.8 min.", "r²SCAN relaxation (10 atoms, 96 k-points, spin-polarised, 9 steps): 2.4 min on 16 vCPUs (Intel Xeon).", "r²SCAN single point with band energies, 3 runs (20 atoms, spin-polarised): from 17 s (30 k-points, bands at 14 k-points) to 1.8 min (100 k-points, bands at 118 k-points) on 16 vCPUs, summing to 3.7 min.", "r²SCAN+SOC single point with band energies, 2 runs (20 atoms, 30 k-points): 5.9 min (bands at 14 k-points) and 36 min (with a search for the band edges over many further k-points) on 16 vCPUs (Intel Xeon).", "Together these used 16 vCPU-hours."]}}